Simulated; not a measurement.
{"title": "In(CH₃)₃(g) → In(CH₃)₂* + CH₃*, at two bonded surface atoms (bare Al and bare Sb) on AlSb(110)", "sort": "dissociative adsorption", "process": "epitaxy on AlSb from the vapour, or its doping, pretreatment or contamination", "equation": "In(CH₃)₃(g) → In(CH₃)₂* + CH₃*", "surface": "AlSb(110): unreconstructed, and the face of cleavage rather than the usual one of growth. It is clean. The site is two bonded surface atoms (Al and Sb), which are bare. In the equation, * marks a group on the surface.", "molecules": ["trimethylindium"], "series": [{"series": "dissociative adsorption, as the crystal changes (reaction: In(CH₃)₃(g) → In(CH₃)₂* + CH₃*; face: (110); cover of the other sites: none; site: two bonded surface atoms)", "what_changes": "the crystal", "here": "AlSb, at two bonded surface atoms (bare Al and bare Sb)"}, {"series": "dissociative adsorption, as the reaction changes (crystal: AlSb; face: (110); cover of the other sites: none; at two bonded surface atoms (bare Al and bare Sb))", "what_changes": "the reaction", "here": "In(CH₃)₃(g) → In(CH₃)₂* + CH₃*"}], "method": {"slab": "The slab has 5 atomic layers, and was built at the bulk's r²SCAN+rVV10 lattice constants. Its lowest layer is held, as is the underside's ending of H. The top's reconstruction and cover were chosen, and weren't tested against others. For this record DFT relaxed all but the 24 held atoms of the slab's 72 (Al₃₀Sb₃₀H₁₂), in a periodic cell of 13.06 by 12.32 Å at 90° (1.61 nm²) that is 27.5 Å high.", "dft": "Plane-wave PAW DFT in our DFT code, with a cutoff of 510 eV (around which the plane waves fade out), a 2×2 mesh of k-points shifted from Γ by 0.5 and 0.5 of a step, Gaussian smearing of 0.02 eV and a dipole correction. Each gas is one molecule in a box, at the same cutoff. Structures were converged on r²SCAN+rVV10's own forces, to 0.03 eV/Å unless a doubt says otherwise, by our optimiser, in which a learned potential only chooses the next point. Each energy is then a single point with a search for lower electronic states, magnetic ones included. The values in HSE06-D3(BJ), rev-vdW-DF2, RPBE and ωB97M-V are such single points on r²SCAN+rVV10's structures, and not those methods' own minima or saddles. RPBE has no dispersion term, so can put a state that dispersion binds, as it does a large adsorbed molecule, far too high.", "search": "Paths were searched with the potential PET-MAD (PET-MAD-S 1.6, learned from r²SCAN without spin), with D3(BJ) added. From 2 choices of reacting atoms it relaxed 107 poses with the bonds half made, tried to climb from 17 of them to saddles, and drove the bonds from 10 other starts, and found 11 paths, repeats included. The choices were of these sorts: In(CH₃)₂ goes to the Al atom and CH₃ to the Sb atom; In(CH₃)₂ goes to the Sb atom and CH₃ to the Al atom. One of the lowest paths was then tried in DFT. A lower path, or another reaction altogether, may exist. Any barrier between the gas and the path's start wasn't searched for in DFT. For the product, DFT also began from a like step's form, with this step's elements put in and relaxed on a learned potential.", "zero_point_terms": "They are harmonic, from the vibrations of 19 atoms at and around the reacting bonds, with all the others held. Each is for r²SCAN+rVV10's own states, and needn't suit a method whose value is between others."}, "known_errors": ["This sort of step missed our check against measurements. Against 3 measured activation energies of hydrides' and HCl's sticking on Si(001) and Ge(001), with zero-point terms added and the lowest of our mechanisms for each, r²SCAN+rVV10 was off by 0.33 eV on average (98% of their mean size), and too low in each. On the same structures the error was 0.26 eV (77%) in HSE06-D3(BJ), 0.21 eV (62%) in rev-vdW-DF2, 0.19 eV (57%) in RPBE. An apparent activation energy of sticking is only a rough measure of the saddle's energy from the gas.", "In 94 random steps of this kind, a second search with two to four times the tries found a path more than 0.1 eV lower, or one with no barrier, in 6, where barriers averaged 1.0 eV. Six slower ones hadn't ended, and neither search can find a mechanism that wasn't among its routes.", "On our structures, mostly of non-metals, VASP's single points repeated 133 of r²SCAN+rVV10's barriers to 0.008 eV on average (1% of their mean size), and 159 reaction energies to 0.012 eV (1%). A finer k-mesh moved such values by under 0.01 eV on average (under 1%), and by 0.17 eV at most.", "Energies are electronic ones, extrapolated to no smearing, with no zero-point, thermal or entropy terms and no spin–orbit coupling. They hold for this slab and coverage, and the slab's size wasn't varied for this case."], "doubts": ["Some of these results are doubtful; see the notes after them."], "reacting_bonds": {"site_and_mechanism": "In(CH₃)₂ goes to the Sb atom and CH₃ to the Al atom", "bonds_to_form": ["In73–Sb4", "C74–Al8"], "bonds_to_break": ["In73–C74"]}, "outcome": "No barrier was found along this path. DFT followed it downhill to the reacted state. It starts 0.36 eV below the reactants apart, with the gas's nearest atom 3.3 Å from one of the surface's.", "values": [{"quantity": "barrier from the path's start to its end", "definition": "No saddle was found, in r²SCAN+rVV10. The other methods didn't test that.", "eV": {"r²SCAN+rVV10": 0.0}}, {"quantity": "reaction energy", "definition": "The energy of the path's end less that of the reactants apart. It's negative where the step releases energy. The product is the minimum in which this path ends, and may not be the lowest.", "eV": {"r²SCAN+rVV10": -1.98, "HSE06-D3(BJ)": -2.25, "rev-vdW-DF2": -1.75, "RPBE": -0.74, "ωB97M-V": -2.11}, "agreement": "The slab's 4 methods with dispersion agree on the sign, and span 0.50 eV, or 25% of r²SCAN+rVV10's value. RPBE, without dispersion, has the same sign as r²SCAN+rVV10.", "zero_point_term_to_add_eV": {"r²SCAN+rVV10": 0.05}}, {"quantity": "reaction energy to the lowest product found", "definition": "The same equation's energy, to the lowest product found, which DFT relaxed from a form that this or a like step had reached. This case's series take this value. Its route or site, before it relaxed: In(CH₃)₂ goes to the Sb atom and CH₃ to the Al atom. In it Sb4 is bonded to Al7, Al16, Al8 and In73; Al8 is bonded to C74, Sb20, Sb5 and Sb4; In73 is bonded to C78, C82, Sb4 and Sb6; C74 is bonded to H77, H76, H75 and Al8. It's also held by Al1–C82.", "eV": {"r²SCAN+rVV10": -2.13, "HSE06-D3(BJ)": -2.35, "rev-vdW-DF2": -1.81, "RPBE": -0.9, "ωB97M-V": -2.11}, "agreement": "The slab's 4 methods with dispersion agree on the sign, and span 0.54 eV, or 25% of r²SCAN+rVV10's value. RPBE, without dispersion, has the same sign as r²SCAN+rVV10."}], "states": {"about": "All of these are r²SCAN+rVV10's, unless a key names another method. An atom's number is its place in the cell, and a bonded neighbour is any atom within about 1.3 times the sum of the covalent radii, which at a saddle can be a mere contact. Energies count from the surface before the step, with any arriving gas far away. A slab's gap and edges are those of the whole thin slab at its k-points, surface states and underside included, so they aren't the material's own. Those points omit Γ, so they can overstate even the slab's gap, and serve only to compare states. Where a molecule has no bound empty level, its LUMO is a state of its box. The dipole is the whole cell's, and is positive where its positive end is on top.", "in_order": [{"state": "the surface before the step", "is": "a minimum", "bonded_neighbours_Å": {"Sb4": "Al7 2.64, Al8 2.64, Al16 2.68", "Al8": "Sb20 2.63, Sb5 2.64, Sb4 2.64"}, "bader_charges_e": {"Sb4": -1.59, "Al8": 1.65}, "gap_eV": {"r²SCAN+rVV10": 1.44, "HSE06-D3(BJ)": 1.76}, "band_edges_from_the_vacuum_eV": {"r²SCAN+rVV10": {"highest_filled": -5.35, "lowest_empty": -3.91}, "HSE06-D3(BJ)": {"highest_filled": -5.51, "lowest_empty": -3.74}}, "dipole_e_Å": 0.14}, {"state": "the arriving gas", "is": "a molecule of InC₃H₉", "lengths_Å": {"In73–C74": 2.17}, "bonded_neighbours_Å": {"In73": "C82 2.17, C78 2.17, C74 2.17", "C74": "H76 1.09, H77 1.09, H75 1.09, In73 2.17"}, "bader_charges_e": {"In73": 1.23, "C74": -0.38}, "homo_lumo_gap_eV": {"r²SCAN+rVV10": 4.76, "HSE06-D3(BJ)": 5.4}}, {"state": "the path's start", "is": "no minimum, but the point from which DFT's free relaxation began, as the potential's search placed it", "energy_eV": -0.36, "lengths_Å": {"In73–Sb4": 4.35, "C74–Al8": 3.65, "In73–C74": 2.18}}, {"state": "the path's end", "is": "a minimum", "energy_eV": -1.98, "lengths_Å": {"In73–Sb4": 2.82, "C74–Al8": 1.96, "In73–C74": 5.47}, "bonded_neighbours_Å": {"Sb4": "Al7 2.64, Al16 2.68, Al8 2.76, In73 2.82", "Al8": "C74 1.96, Sb5 2.68, Sb20 2.69, Sb4 2.76", "In73": "C82 2.16, C78 2.16, Sb4 2.82", "C74": "H77 1.09, H76 1.09, H75 1.09, Al8 1.96"}, "bader_charges_e": {"Sb4": -1.52, "Al8": 2.02, "In73": 1.04, "C74": -0.74, "sum over the atoms from the gas": -0.49}, "gap_eV": {"r²SCAN+rVV10": 1.51, "HSE06-D3(BJ)": 1.83}, "dipole_e_Å": 0.44}]}, "structures": {"about": "Positions in Å of the reacting groups and the atoms that hold them, with the vacuum along +z. The slab is periodic in its plane, so two bonded atoms may be printed a cell apart. The minima and saddles are r²SCAN+rVV10's.", "the path's start": "Sb4 2.21 4.37 16.40; Sb5 6.56 4.34 16.38; Al7 0.02 5.63 15.62; Al8 4.39 5.66 15.65; Al16 2.20 3.05 14.05; Sb20 4.37 7.66 13.94; In73 3.77 6.13 20.06; C74 4.80 7.54 18.76; H75 5.11 8.37 19.39; H76 5.70 7.12 18.30; H77 4.15 7.95 17.98; C78 4.89 4.56 21.03; H79 5.27 4.95 21.98; H80 4.26 3.70 21.26; H81 5.74 4.23 20.44; C82 1.71 6.56 20.61; H83 1.02 6.05 19.93; H84 1.50 6.21 21.62; H85 1.52 7.63 20.56", "the path's end": "Sb4 2.22 4.52 16.07; Sb5 6.52 4.29 16.39; Al7 -0.14 5.60 15.59; Al8 4.51 6.06 16.22; Al16 2.19 3.01 13.86; Sb20 4.36 7.57 14.00; In73 2.07 2.15 17.59; C74 4.33 7.12 17.86; H75 4.29 6.47 18.74; H76 5.18 7.79 17.99; H77 3.42 7.74 17.85; C78 4.01 1.47 18.26; H79 4.34 2.11 19.07; H80 3.97 0.44 18.61; H81 4.76 1.57 17.47; C82 0.12 1.43 18.20; H83 -0.60 1.48 17.39; H84 0.18 0.42 18.61; H85 -0.25 2.11 18.98"}, "notes_on_the_results": {"doubts": ["Off the path, the search met a minimum at -1.76 eV in r²SCAN+rVV10, in which bonds have already changed (Al3–C82 and Sb5–In73 formed, and In73–C82 parted). So there may be an easier way, and no value counts from it."]}, "run_times": ["relaxations with the learned potential PET-MAD and D3(BJ) (72 atoms): 22 s on 8 vCPUs (AMD EPYC).", "search for the step's paths with the learned potential PET-MAD and D3(BJ) (85 atoms): 2,697 s on 16 vCPUs (AMD EPYC).", "r²SCAN+rVV10 relaxation in our DFT code, with the learned potential PET-MAD choosing the steps, 3 runs (72 to 85 atoms): 45 to 189 s each on 16 vCPUs (AMD EPYC, AMD EPYC 9755).", "r²SCAN+rVV10 single point in our DFT code, with a search for lower electronic states, 5 runs (72 to 85 atoms): 102 to 251 s each on 16 vCPUs (AMD EPYC, AMD EPYC 9755, Intel Xeon).", "r²SCAN+rVV10 relaxation of a molecule in our DFT code, with the learned potential PET-MAD choosing the steps (13 atoms): 17 s on 8 vCPUs (AMD EPYC).", "r²SCAN+rVV10 single point of a molecule in our DFT code, with a search for lower electronic states (13 atoms): 26 s on 8 vCPUs (AMD EPYC).", "r²SCAN+rVV10 search for saddles and their ends in our DFT code, with the learned potential PET-MAD choosing the steps (85 atoms): 444 s on 16 vCPUs (AMD EPYC).", "rev-vdW-DF2 single point in our DFT code, with a search for lower electronic states, 2 runs (72 to 85 atoms): 94 to 176 s each on 16 vCPUs (AMD EPYC, AMD EPYC 9755).", "RPBE single point in our DFT code, with a search for lower electronic states, 2 runs (72 to 85 atoms): 68 to 132 s each on 16 vCPUs (AMD EPYC 9755, Intel Xeon).", "HSE06-D3(BJ) single point in our DFT code, with a search for lower electronic states, 2 runs (72 to 85 atoms): 21 to 22 s each on one H100.", "ωB97M-V single point in our DFT code, with a search for lower electronic states, 2 runs (72 to 85 atoms): 64 to 78 s each on one H100.", "rev-vdW-DF2 single point of a molecule in our DFT code, with a search for lower electronic states (13 atoms): 21 s on 8 vCPUs (AMD EPYC).", "RPBE single point of a molecule in our DFT code, with a search for lower electronic states (13 atoms): 12 s on 8 vCPUs (AMD EPYC).", "HSE06-D3(BJ) single point of a molecule in our DFT code, with a search for lower electronic states (13 atoms): 28 s on 8 vCPUs (AMD EPYC).", "ωB97M-V single point of a molecule in our DFT code, with a search for lower electronic states (13 atoms): 71 s on 8 vCPUs (AMD EPYC).", "rev-vdW-DF2 single points on 2 structures in our DFT code, with a search for lower electronic states (85 atoms): 150 s on 16 vCPUs (AMD EPYC).", "RPBE single points on 2 structures in our DFT code, with a search for lower electronic states (85 atoms): 134 s on 16 vCPUs (AMD EPYC).", "HSE06-D3(BJ) single points on 2 structures in our DFT code, with a search for lower electronic states (85 atoms): 47 s on one H100.", "ωB97M-V single points on 2 structures in our DFT code, with a search for lower electronic states (85 atoms): 138 s on one H100.", "r²SCAN+rVV10 force constants by finite differences in our DFT code, 3 runs (72 to 85 atoms): 1,170 to 3,931 s each on 16 vCPUs (Intel Xeon).", "r²SCAN+rVV10 force constants by finite differences in our DFT code (13 atoms): 400 s on 8 vCPUs (AMD EPYC)."]}